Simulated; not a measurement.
{"formula": "Sb2TeSe2", "space_group": "R3m", "property": "point defect", "of": {"defect": "F on Te's site"}, "method": {"name": "DD-RSH-CAM supercell at one k-point, with the atoms held where r²SCAN+rVV10 left them after a search in PBEsol, and corrected for its size", "program": "VASP 6.6.1, with our DFT code for the band gap and the permittivities, and pydefect 0.10.1 for the correction", "known_error": "Seventeen donors' levels were 0.19 eV from measured ones on average, but the six deeper than 0.1 eV were 0.4 off and the worst 1.7."}, "notes": ["Charges from +1 to −1 were calculated, in a supercell of 50 atoms whose images lie 10.9 Å apart. There, at one mean-value k-point, away from Γ, VASP relaxed nine defect structures with PBEsol, and then, with r²SCAN+rVV10, the best at each charge that the defect held. A relaxation stops, often at its first step in the second functional, once it is predicted to gain under 4 meV more in the first or 8 meV in the second, and that gain is counted. One that runs out of steps may have up to 50 meV left. The size correction (after Kumagai and Oba) uses a static permittivity of 21 to 189 by axis.", "Only the nearest neighbours are listed, so longer bonds may be left out.", "The remaining notes are on the crystal's structure and ground state.", "The ground state's two gaps alone don't show whether spin–orbit coupling has inverted the bands.", "Without spin–orbit coupling, a narrow gap in r²SCAN+rVV10 of a compound of Sb, Te, Hg or Tl can be too wide as well as too narrow.", "With spin–orbit coupling a gap in r²SCAN+rVV10 is usually too narrow, unless the bands are inverted, so it needn't be nearer the real one than the gap without."], "caution": "Some of these results are doubtful; see the notes after them.", "values": {"host_band_gap_eV": 0.61, "stable_charges": [1, -1], "further_charges_may_be_stable": true, "transition_levels": [{"charges": "+1/-1", "above_valence_band_eV": 0.6, "below_conduction_band_eV": 0.02}]}, "structure": {"cell": {"a": 4.116, "c": 29.679}, "sites": [["Sb", "3a", 0, 0, 0], ["Sb", "3a", 0, 0, 0.2097], ["Te", "3a", 0, 0, 0.3928], ["Se", "3a", 0, 0, 0.6041], ["Se", "3a", 0, 0, 0.8258]], "relaxed_in": "r²SCAN+rVV10", "starting_structure": "a calculated one from the Materials Project"}, "ground_state": {"method": "r²SCAN+rVV10", "program": "our DFT code", "energy_above_hull_meV_per_atom": 9, "magnetic_order": "none"}, "notes_on_the_results": {"notes": ["VASP then ran DD-RSH-CAM on two of the defect's structures and on the perfect cell, with the atoms held. Those are the states that were stable in r²SCAN or might become so, and the hybrid hasn't tested any other charge. The valence-band top is the perfect cell's highest level, moved by r²SCAN's step from its k-point to the true top, and the gap of 0.6 eV is DD-RSH-CAM's by our DFT code. These values leave out spin–orbit coupling, which narrows the ground state's gap by 0.33 eV. DD-RSH-CAM's share of exact exchange falls from 100% at short range to 4% at long range, which is the inverse of the crystal's electronic permittivity, and is half way between at 0.4 Å.", "As the Fermi level rises through the gap, the defect's charge goes from +1 to −1. (+1/−1) lies 0.60 eV above the valence-band top and 0.02 eV below the conduction-band bottom. It takes more than one electron at once, but there the charge 0 lies 0.01 eV higher by a hydrogen-like estimate, so near that a negative U isn't shown.", "Counting from the valence-band top, the study from r²SCAN+rVV10's energies, in HSE06's gap of 0.6 eV, has (+1/−1) at 0.52 eV. That puts (+1/−1) 0.13 eV below HSE06's conduction-band bottom.", "At a charge of +1, it has 3 Sb at 2.48 to 2.51 Å, where Te had 3 Sb at 2.96 Å, and lies 1.1 Å off the site. At a charge of −1, it has 2 Sb at 2.27 Å, where Te had 3 Sb at 2.96 Å, and lies 1.2 Å off the site.", "The level (+1/−1) lies so near the conduction-band bottom that the charge −1 may not be stable.", "The remaining notes are on the crystal's structure and ground state.", "Learned potentials relaxed some other structures of this formula and put them higher, and DFT didn't calculate them, so one may still be lower."]}, "run_times": {"this_property": ["Our DFT code, r²SCAN DFPT permittivity and Born charges with their ground state (5 atoms, 338 k-points, 3,267-point k-mesh for the density and further k-points of its own for the field's response): 53 s on 16 vCPUs (AMD EPYC).", "Our DFT code, RPA@r²SCAN dielectric matrix at one q-point with its ground state (5 atoms, 4 k-points, 1,303 empty bands, 150 eV screening cutoff): 13 s on 16 vCPUs (AMD EPYC).", "Our DFT code, DD-RSH-CAM single point (5 atoms, 121 k-points): 40 s on 16 vCPUs (AMD EPYC).", "Our DFT code, DD-RSH-CAM's screened stand-in single point with band energies (5 atoms, 121 k-points, bands at 7 k-points): 2.1 min on 16 vCPUs (AMD EPYC).", "Our DFT code, r²SCAN single point, 2 runs (5 atoms): 7 s (100 k-points) and 10 s (338 k-points) on 4 vCPUs (AMD EPYC).", "Our DFT code, r²SCAN single point with band energies, 4 runs (5 atoms): from 7 s (144 k-points, bands at 4 k-points) to 17 s (200 k-points, bands at 104 k-points) on 4 vCPUs (AMD EPYC), summing to 45 s.", "Our DFT code, HSE06 single point with band energies (5 atoms, 121 k-points, bands at 8 k-points): 1.9 min on 16 vCPUs (AMD EPYC).", "Our DFT code, r²SCAN DFPT Γ-point phonons, permittivity and Born charges with their ground state (5 atoms, 338 k-points, 3,267-point k-mesh for the density and further k-points of its own for the field's response): 74 s on 16 vCPUs (AMD EPYC).", "pydefect, finite-size charge corrections, 10 runs: 2 to 5 s each on 4 vCPUs, summing to 37 s.", "Its runs, timed or not, include those on the perfect crystal, and the semilocal search for the defect's structures."]}}